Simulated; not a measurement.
{"material": "NbN on Ga₂AsP(110)", "family": "semiconductors under one contact", "design": {"semiconductor": "Ga2AsP", "face": "(110)", "contact": "NbN"}, "name": "NbN on Ga₂AsP(110)", "semiconductor": "Ga2AsP", "semiconductor_face": "(110)", "contact": "NbN", "contact_structure": "rock salt", "contact_space_group": "Fm-3m", "spin": "none, so any magnetic order is left out", "terminating_element": null, "segregated_element": null, "method": "Periodic cells of alternating semiconductor and contact, each with two interfaces and its own orientation of the contact, which takes the strain. The learned potential PET-MAD chose each cell's endings and arrangement. Our DFT code then relaxed all but the semiconductor's middle in r²SCAN (PAW, 480 eV). A barrier joins r²SCAN's Fermi level to the bulk's HSE06 band edges through the electrostatic potential in that middle, with spin–orbit coupling in the valence edge. It and the interface energy are means of the cell's two interfaces. The interface energy is against the bulk semiconductor and a bulk supercell of the strained contact that is free to distort, at the chemical potentials given, which are in the middle of any range that is left free, and against the pure element for any added atoms. That supercell has the area in which the cell was searched, and is at least 8 Å thick. The interface energy with no reservoir has each cell at the potentials that favour it least, of those that the two crystals allow with the difference between the two mixed elements held as given. A relaxation has settled once its forces are under 0.12 eV/Å and the next step promises under 0.03 eV, or once they are under 0.35 eV/Å and two steps have gained under 0.03 eV.", "check_against_measurements": {"summary": "The calculated electron barriers were compared with 84 published values, for cleanly laid metals and a few silicides on 16 semiconductors, and their difference between two semiconductors under one contact was 0.42 eV off (root mean square), or 0.38 eV without two partly finished cases. Diamond, SiC, GaN and ZnO were then set aside, as their barriers had been 0.6 to 1.2 eV off in separate checks of changing the contact, and on the other eleven it was 0.30 eV off, against 0.58 eV for predicting none, with barriers that were 0.16 eV too low on average, and nearly 0.4 eV on ZnS, ZnTe and CdTe. The difference between two contacts on one III–V crystal was worse than predicting none, and so was that between two nitrides or other such compounds on Si or Ge. On Ge, counting a later comparison, six of the seven contacts that were calculated under 0.35 eV measure 0.49 to 0.60. The ordered alloys, InAs, GaSb, AlSb, AlP, BP, BAs, BeTe, CdSe, the polar faces of CdS, compound contacts on any of these but Si and Ge, hole barriers, interface energies and the effect of changing the face are unchecked.", "properties": {"electron barrier": {"bar": "missed, with an error in a change of 0.42 eV, against a bar of 0.40 and 1.50 for predicting no change, once two partly finished cases are counted", "least_change_taken_as_resolved": "0.45 eV"}}, "failed": {"a barrier's change between two contacts on one III–V crystal": "an error in a change of 0.22 eV, against a bar of 0.40 and 0.17 for predicting no change", "a barrier's change between two nitrides or other such compounds on Si or Ge": "an error in a change of 0.36 eV, against a bar of 0.40 and 0.26 for predicting no change"}}, "notes": ["arsenic's chemical potential is against its layers as r²SCAN relaxed them, which lie much further apart than in grey arsenic", "every interface is clean and at 0 K; the search lets the outer 3 to 4 Å of each crystal mix, which for a reactive metal can take up most or all of the contact, as that may be only 11 Å thick", "the search is short and can miss the lowest arrangement, and the barriers have no image lowering or band bending", "the k-mesh is shifted to leave out the zone's centre, so states at a band's very edge aren't sampled; a negative barrier means that the Fermi level lies in the band, and its size is rough", "VASP supplied the band edges' small steps from the k-mesh to the true extrema, and the spin–orbit shift", "the two mixed elements' chemical potentials differ as the energies of formation of GaAs and GaP do, or as nearly as the contact allows", "Ga₂AsP is an ordered crystal, which stands for the alloy with equal parts"], "caution": "Some of these results are doubtful; see the notes after them.", "electron_barrier_eV": 1.09, "hole_barrier_eV": 0.71, "hse06_band_gap_eV": 1.81, "interface_energy_J_per_m2": 1.36, "interface_energy_with_no_reservoir_J_per_m2": 1.44, "values_are": "means over the cells", "cells_without_a_result": 0, "barrier_standard_error_eV": 0.09, "barrier_standard_error_is": "from these cells' scatter", "chemical_potentials_against_the_elements_eV": {"Ga": -0.44, "As": -0.44, "P": -0.59, "Nb": -1.11, "N": -1.11}, "cells": [{"contact_face": "(100)", "contact_strains_percent": [2.9, -3.0], "area_angstrom2": 87.4, "formula": "As28Ga52N54Nb54P24", "electron_barrier_eV": 1.2, "hole_barrier_eV": 0.61, "interface_energy_J_per_m2": 1.31, "k_mesh": [4, 4, 1], "largest_force_eV_per_angstrom": 0.099, "relaxation_settled": true, "thickest_mixed_layer_angstrom": 0.0, "contact_atoms": 108, "contact_atoms_over_3.6_angstrom_from_the_semiconductors": 76, "structure_from_the_learned_potential": {"lattice_angstrom": [[7.861, 5.561, 0.0], [-7.861, 5.561, 0.0], [2.579, 0.89, 40.199]], "species": ["N", "N", "N", "N", "N", "N", "N", "N", "N", "Nb", "Nb", "Nb", "Nb", "Nb", "Nb", "Nb", "Nb", "Nb", "Nb", "N", "Nb", "Nb", "Nb", "Nb", "Nb", "Nb", "Nb", "N", "N", "Nb", "N", "N", "N", "N", "N", "N", "As", "Ga", "As", "As", "As", "Ga", "Ga", "Ga", "P", "P", "Ga", "P", "Ga", "P", "Ga", "Ga", "Ga", "Ga", "Ga", "Ga", "As", "As", "As", "As", "Ga", "P", "Ga", "P", "Ga", "P", "Ga", "P", "As", "Ga", "As", "Ga", "As", "Ga", "As", "Ga", "Ga", "P", "Ga", "P", "Ga", "P", "Ga", "P", "As", "Ga", "As", "Ga", "As", "Ga", "As", "Ga", "Ga", "P", "Ga", "P", "Ga", "P", "Ga", "P", "As", "Ga", "As", "Ga", "As", "Ga", "As", "Ga", "Ga", "P", "Ga", "P", "Ga", "P", "Ga", "P", "As", "As", "As", "As", "Ga", "Ga", "Ga", "Ga", "Ga", "Ga", "P", "Ga", "P", "Ga", "P", "P", "Ga", "Ga", "Ga", "As", "As", "As", "Ga", "As", "N", "N", "N", "N", "N", "Nb", "N", "N", "Nb", "N", "Nb", "Nb", "Nb", "Nb", "Nb", "N", "Nb", "Nb", "Nb", "Nb", "Nb", "Nb", "Nb", "Nb", "Nb", "Nb", "Nb", "N", "N", "N", "N", "N", "N", "N", "N", "N", "Nb", "Nb", "Nb", "Nb", "Nb", "Nb", "Nb", "Nb", "Nb", "N", "N", "N", "N", "N", "N", "N", "N", "N", "Nb", "Nb", "Nb", "Nb", "Nb", "Nb", "Nb", "Nb", "Nb", "N", "N", "N", "N", "N", "N", "N", "N", "N"], "cartesian_positions_angstrom": [[-4.385, 3.965, -16.825], [0.045, 4.578, -16.818], [-1.82, 2.148, -16.828], [4.451, 5.2, -16.828], [2.519, 2.762, -16.794], [1.74, 7.07, -16.813], [-2.568, 6.46, -16.794], [-6.9, 5.808, -16.819], [-0.958, 8.94, -16.801], [1.242, 9.196, -16.649], [0.358, 2.368, -16.635], [-3.156, 8.593, -16.614], [3.897, 7.316, -16.605], [-2.174, 4.305, -16.617], [-4.737, 6.187, -16.585], [2.248, 4.961, -16.6], [6.623, 5.591, -16.609], [-0.393, 6.772, -16.559], [-2.615, 6.441, -14.631], [1.416, 9.246, -14.54], [2.635, 2.718, -14.566], [-1.759, 2.112, -14.573], [1.769, 7.094, -14.548], [4.299, 5.151, -14.557], [-0.022, 4.677, -14.542], [-7.056, 5.782, -14.599], [-4.266, 4.101, -14.543], [-3.015, 8.579, -14.464], [0.41, 2.437, -14.514], [-0.788, 9.003, -14.568], [-2.134, 4.298, -14.456], [3.938, 7.385, -14.458], [6.476, 5.551, -14.454], [-4.832, 6.172, -14.415], [2.143, 4.905, -14.439], [-0.438, 6.823, -14.374], [0.156, 9.739, -11.885], [1.953, 7.968, -11.866], [3.983, 4.418, -11.878], [-0.006, 4.242, -11.857], [-3.994, 4.057, -11.851], [-1.934, 2.689, -11.777], [2.023, 2.878, -11.746], [-1.924, 8.702, -11.333], [-1.973, 6.933, -9.813], [-5.879, 6.986, -9.865], [-3.969, 5.58, -9.954], [5.909, 6.969, -9.781], [0.026, 5.602, -9.856], [1.958, 6.941, -9.734], [-0.001, 11.206, -9.869], [3.929, 5.664, -9.774], [-1.958, 8.287, -7.828], [1.966, 2.726, -7.864], [1.977, 8.319, -7.835], [-1.961, 2.743, -7.838], [-3.92, 4.197, -7.908], [-0.001, 4.169, -7.873], [0.007, 9.742, -7.891], [3.938, 4.157, -7.857], [-3.93, 5.598, -5.914], [1.969, 6.955, -5.887], [-0.007, 0.041, -5.907], [-1.958, 6.937, -5.882], [0.012, 5.6, -5.904], [5.891, 6.949, -5.885], [3.929, 5.604, -5.896], [-5.898, 6.942, -5.898], [-3.93, 4.171, -3.931], [1.965, 8.293, -3.931], [0.0, 9.732, -3.931], [-1.965, 8.293, -3.931], [0.0, 4.171, -3.931], [-1.965, 2.732, -3.931], [3.93, 4.171, -3.931], [1.965, 2.732, -3.931], [-3.93, 5.61, -1.965], [1.965, 6.951, -1.965], [0.0, 0.049, -1.965], [-1.965, 6.951, -1.965], [0.0, 5.61, -1.965], [5.896, 6.951, -1.965], [3.93, 5.61, -1.965], [-5.896, 6.951, -1.965], [-3.93, 4.171, 0.0], [1.965, 8.293, 0.0], [0.0, 9.732, 0.0], [-1.965, 8.293, 0.0], [0.0, 4.171, 0.0], [-1.965, 2.732, 0.0], [3.93, 4.171, 0.0], [1.965, 2.732, 0.0], [-3.93, 5.61, 1.965], [1.965, 6.951, 1.965], [0.0, 0.049, 1.965], [-1.965, 6.951, 1.965], [0.0, 5.61, 1.965], [5.896, 6.951, 1.965], [3.93, 5.61, 1.965], [-5.896, 6.951, 1.965], [-3.93, 4.171, 3.931], [1.965, 8.293, 3.931], [0.0, 9.732, 3.931], [-1.965, 8.293, 3.931], [0.0, 4.171, 3.931], [-1.965, 2.732, 3.931], [3.93, 4.171, 3.931], [1.965, 2.732, 3.931], [-3.925, 5.598, 5.905], [1.955, 6.945, 5.882], [-0.007, 0.032, 5.918], [-1.966, 6.951, 5.884], [-0.006, 5.6, 5.898], [5.89, 6.942, 5.896], [3.919, 5.6, 5.91], [-5.897, 6.934, 5.879], [-0.005, 4.151, 7.858], [3.922, 4.175, 7.894], [-3.94, 4.166, 7.876], [-0.001, 9.749, 7.912], [1.961, 8.298, 7.838], [-1.968, 8.314, 7.834], [-1.975, 2.72, 7.862], [1.958, 2.716, 7.828], [-0.022, 5.663, 9.773], [3.91, 5.636, 9.874], [-1.992, 6.939, 9.735], [-3.923, 5.598, 9.859], [1.961, 6.962, 9.78], [-0.058, 11.127, 9.96], [5.894, 6.974, 9.859], [-5.926, 6.921, 9.81], [1.987, 3.132, 11.318], [-1.921, 2.859, 11.743], [1.983, 8.237, 11.776], [-0.08, 9.6, 11.856], [-3.95, 4.227, 11.85], [0.035, 4.406, 11.867], [-2.0, 7.95, 11.872], [4.064, 4.163, 11.888], [-4.405, 6.803, 14.396], [-1.808, 4.889, 14.411], [6.923, 6.144, 14.444], [2.51, 5.53, 14.448], [-0.024, 7.363, 14.455], [3.107, 3.419, 14.568], [1.778, 9.85, 14.466], [4.311, 7.982, 14.502], [-0.358, 9.621, 14.556], [0.878, 2.998, 14.46], [4.692, 5.781, 14.598], [0.336, 5.131, 14.545], [-3.954, 4.653, 14.537], [-2.194, 7.079, 14.557], [2.135, 7.665, 14.568], [-2.557, 9.234, 14.566], [-1.334, 2.704, 14.566], [-6.591, 6.424, 14.642], [-4.344, 6.781, 16.582], [2.623, 5.57, 16.598], [6.999, 6.182, 16.606], [-1.757, 4.936, 16.575], [1.687, 9.788, 16.613], [-0.03, 7.336, 16.613], [4.277, 7.904, 16.631], [0.751, 2.976, 16.614], [-2.728, 9.136, 16.666], [2.936, 3.373, 16.782], [4.824, 5.761, 16.807], [-6.529, 6.395, 16.796], [-2.197, 7.035, 16.834], [-1.43, 2.758, 16.8], [0.439, 5.164, 16.807], [2.114, 7.673, 16.847], [-0.508, 9.528, 16.826], [-3.956, 4.564, 16.796], [-1.311, 2.766, 19.107], [0.364, 5.146, 19.109], [2.137, 7.662, 19.14], [-6.641, 6.369, 19.104], [3.088, 3.407, 19.075], [4.702, 5.756, 19.105], [-3.917, 4.636, 19.091], [-2.258, 6.995, 19.13], [-0.387, 9.58, 19.088], [1.793, 9.813, 18.871], [-4.464, 6.779, 18.864], [-2.565, 9.177, 18.915], [4.338, 7.974, 18.896], [-1.775, 4.882, 18.833], [-0.062, 7.353, 18.894], [6.88, 6.153, 18.872], [0.894, 2.992, 18.873], [2.522, 5.522, 18.86], [0.737, 2.969, 21.09], [2.635, 5.537, 21.093], [4.28, 7.896, 21.091], [-4.315, 6.772, 21.088], [-2.754, 9.137, 21.106], [7.029, 6.159, 21.091], [-1.782, 4.878, 21.088], [0.014, 7.39, 21.093], [1.639, 9.778, 21.093], [-4.0, 4.546, 21.292], [-2.142, 7.027, 21.354], [-0.567, 9.523, 21.313], [-1.436, 2.718, 21.32], [0.421, 5.186, 21.323], [2.142, 7.659, 21.379], [-6.496, 6.4, 21.312], [2.911, 3.344, 21.278], [4.842, 5.762, 21.324]]}, "structure_relaxed_in_r2scan": {"lattice_angstrom": [[7.861, 5.561, 0.0], [-7.861, 5.561, 0.0], [2.623, 0.917, 40.166]], "species": ["N", "N", "N", "N", "N", "N", "N", "N", "N", "Nb", "Nb", "Nb", "Nb", "Nb", "Nb", "Nb", "Nb", "Nb", "Nb", "N", "Nb", "Nb", "Nb", "Nb", "Nb", "Nb", "Nb", "N", "N", "Nb", "N", "N", "N", "N", "N", "N", "As", "Ga", "As", "As", "As", "Ga", "Ga", "Ga", "P", "P", "Ga", "P", "Ga", "P", "Ga", "Ga", "Ga", "Ga", "Ga", "Ga", "As", "As", "As", "As", "Ga", "P", "Ga", "P", "Ga", "P", "Ga", "P", "As", "Ga", "As", "Ga", "As", "Ga", "As", "Ga", "Ga", "P", "Ga", "P", "Ga", "P", "Ga", "P", "As", "Ga", "As", "Ga", "As", "Ga", "As", "Ga", "Ga", "P", "Ga", "P", "Ga", "P", "Ga", "P", "As", "Ga", "As", "Ga", "As", "Ga", "As", "Ga", "Ga", "P", "Ga", "P", "Ga", "P", "Ga", "P", "As", "As", "As", "As", "Ga", "Ga", "Ga", "Ga", "Ga", "Ga", "P", "Ga", "P", "Ga", "P", "P", "Ga", "Ga", "Ga", "As", "As", "As", "Ga", "As", "N", "N", "N", "N", "N", "Nb", "N", "N", "Nb", "N", "Nb", "Nb", "Nb", "Nb", "Nb", "N", "Nb", "Nb", "Nb", "Nb", "Nb", "Nb", "Nb", "Nb", "Nb", "Nb", "Nb", "N", "N", "N", "N", "N", "N", "N", "N", "N", "Nb", "Nb", "Nb", "Nb", "Nb", "Nb", "Nb", "Nb", "Nb", "N", "N", "N", "N", "N", "N", "N", "N", "N", "Nb", "Nb", "Nb", "Nb", "Nb", "Nb", "Nb", "Nb", "Nb", "N", "N", "N", "N", "N", "N", "N", "N", "N"], "cartesian_positions_angstrom": [[-4.333, 4.014, -16.799], [0.048, 4.613, -16.8], [-1.817, 2.269, -16.797], [4.473, 5.214, -16.807], [2.546, 2.825, -16.77], [1.753, 7.121, -16.826], [-2.505, 6.53, -16.795], [-6.817, 5.818, -16.748], [-0.896, 8.997, -16.787], [1.304, 9.206, -16.659], [0.359, 2.351, -16.712], [-3.096, 8.605, -16.666], [3.909, 7.334, -16.644], [-2.171, 4.417, -16.614], [-4.677, 6.227, -16.585], [2.233, 5.032, -16.647], [6.676, 5.694, -16.65], [-0.355, 6.807, -16.547], [-2.594, 6.427, -14.621], [1.506, 9.275, -14.554], [2.668, 2.896, -14.646], [-1.8, 2.036, -14.549], [1.879, 7.146, -14.51], [4.245, 5.146, -14.581], [-0.03, 4.744, -14.548], [-7.074, 5.76, -14.574], [-4.198, 4.257, -14.501], [-2.955, 8.608, -14.554], [0.42, 2.477, -14.595], [-0.739, 9.069, -14.593], [-2.075, 4.277, -14.446], [3.961, 7.45, -14.452], [6.456, 5.564, -14.46], [-4.857, 6.314, -14.406], [2.097, 5.0, -14.425], [-0.411, 6.886, -14.363], [0.184, 9.808, -11.91], [1.986, 8.049, -11.888], [3.961, 4.305, -11.921], [-0.082, 4.242, -11.848], [-3.947, 4.07, -11.831], [-1.955, 2.604, -11.853], [1.928, 3.085, -11.357], [-1.877, 8.695, -11.361], [-1.96, 6.949, -9.811], [-5.896, 6.945, -9.782], [-3.941, 5.583, -9.955], [5.883, 6.952, -9.808], [0.03, 5.629, -9.843], [1.959, 6.962, -9.771], [-0.041, 11.186, -9.853], [3.905, 5.651, -9.79], [-1.957, 8.296, -7.824], [1.953, 2.737, -7.805], [1.985, 8.311, -7.845], [-1.979, 2.73, -7.855], [-3.92, 4.203, -7.91], [-0.016, 4.17, -7.876], [0.011, 9.736, -7.88], [3.929, 4.158, -7.86], [-3.927, 5.597, -5.913], [1.968, 6.957, -5.89], [-0.011, 0.043, -5.902], [-1.961, 6.941, -5.884], [0.008, 5.604, -5.903], [5.891, 6.953, -5.888], [3.929, 5.612, -5.894], [-5.899, 6.936, -5.876], [-3.93, 4.171, -3.931], [1.965, 8.293, -3.931], [0.0, 9.732, -3.931], [-1.965, 8.293, -3.931], [0.0, 4.171, -3.931], [-1.965, 2.732, -3.931], [3.93, 4.171, -3.931], [1.965, 2.732, -3.931], [-3.93, 5.61, -1.965], [1.965, 6.951, -1.965], [0.0, 0.049, -1.965], [-1.965, 6.951, -1.965], [0.0, 5.61, -1.965], [5.896, 6.951, -1.965], [3.93, 5.61, -1.965], [-5.896, 6.951, -1.965], [-3.93, 4.171, 0.0], [1.965, 8.293, 0.0], [0.0, 9.732, 0.0], [-1.965, 8.293, 0.0], [0.0, 4.171, 0.0], [-1.965, 2.732, 0.0], [3.93, 4.171, 0.0], [1.965, 2.732, 0.0], [-3.93, 5.61, 1.965], [1.965, 6.951, 1.965], [0.0, 0.049, 1.965], [-1.965, 6.951, 1.965], [0.0, 5.61, 1.965], [5.896, 6.951, 1.965], [3.93, 5.61, 1.965], [-5.896, 6.951, 1.965], [-3.93, 4.171, 3.931], [1.965, 8.293, 3.931], [0.0, 9.732, 3.931], [-1.965, 8.293, 3.931], [0.0, 4.171, 3.931], [-1.965, 2.732, 3.931], [3.93, 4.171, 3.931], [1.965, 2.732, 3.931], [-3.918, 5.605, 5.902], [1.962, 6.954, 5.89], [0.007, 0.034, 5.915], [-1.959, 6.96, 5.892], [0.0, 5.613, 5.892], [5.893, 6.93, 5.873], [3.919, 5.602, 5.905], [-5.888, 6.939, 5.883], [-0.002, 4.158, 7.855], [3.94, 4.173, 7.885], [-3.94, 4.172, 7.874], [0.017, 9.764, 7.916], [1.958, 8.291, 7.859], [-1.941, 8.314, 7.85], [-1.976, 2.733, 7.8], [1.973, 2.736, 7.821], [-0.017, 5.656, 9.777], [3.89, 5.619, 9.864], [-1.963, 6.971, 9.781], [-3.892, 5.637, 9.834], [1.957, 6.956, 9.816], [-0.004, 11.143, 9.963], [5.898, 6.935, 9.775], [-5.883, 6.951, 9.807], [2.072, 3.121, 11.371], [-2.009, 3.088, 11.332], [1.971, 8.164, 11.866], [-0.014, 9.651, 11.862], [-4.022, 4.243, 11.829], [0.041, 4.29, 11.884], [-1.945, 8.054, 11.906], [4.122, 4.256, 11.941], [-4.36, 6.838, 14.491], [-1.815, 4.981, 14.273], [6.888, 6.262, 14.495], [2.47, 5.54, 14.442], [0.028, 7.439, 14.437], [3.126, 3.485, 14.633], [1.872, 9.829, 14.531], [4.361, 7.999, 14.493], [-0.288, 9.788, 14.536], [0.907, 3.041, 14.582], [4.666, 5.725, 14.589], [0.279, 5.149, 14.527], [-3.873, 4.71, 14.528], [-2.042, 7.111, 14.518], [2.147, 7.606, 14.545], [-2.477, 9.234, 14.651], [-1.326, 2.88, 14.619], [-6.586, 6.397, 14.697], [-4.212, 6.864, 16.675], [2.667, 5.682, 16.624], [7.101, 6.252, 16.67], [-1.746, 4.974, 16.512], [1.731, 9.937, 16.664], [0.051, 7.378, 16.641], [4.255, 7.911, 16.643], [0.789, 2.971, 16.716], [-2.657, 9.149, 16.752], [2.972, 3.443, 16.783], [4.916, 5.805, 16.759], [-6.384, 6.499, 16.844], [-2.073, 7.072, 16.837], [-1.428, 2.803, 16.745], [0.464, 5.212, 16.767], [2.136, 7.807, 16.856], [-0.443, 9.587, 16.792], [-3.909, 4.614, 16.768], [-1.28, 2.854, 19.047], [0.328, 5.285, 19.071], [2.249, 7.682, 19.126], [-6.585, 6.37, 19.077], [3.15, 3.509, 19.005], [4.694, 5.722, 19.017], [-3.801, 4.569, 19.084], [-2.174, 7.082, 19.127], [-0.245, 9.715, 19.006], [1.936, 9.823, 18.894], [-4.356, 6.795, 18.965], [-2.448, 9.217, 18.982], [4.42, 7.938, 18.876], [-1.749, 4.972, 18.774], [0.032, 7.485, 18.896], [6.886, 6.228, 18.932], [0.925, 3.081, 18.976], [2.486, 5.565, 18.861], [0.768, 2.951, 21.128], [2.644, 5.651, 21.092], [4.241, 8.078, 21.061], [-4.177, 6.942, 21.137], [-2.679, 9.171, 21.144], [7.088, 6.291, 21.12], [-1.714, 4.927, 21.056], [0.116, 7.369, 21.063], [1.719, 9.919, 21.087], [-3.916, 4.712, 21.261], [-2.003, 7.07, 21.334], [-0.441, 9.587, 21.195], [-1.442, 2.805, 21.255], [0.468, 5.177, 21.265], [2.164, 7.792, 21.363], [-6.388, 6.467, 21.263], [2.951, 3.474, 21.187], [4.841, 5.873, 21.206]]}}, {"contact_face": "(111)", "contact_strains_percent": [2.9, 0.8], "area_angstrom2": 87.4, "formula": "As28Ga52N50Nb51P24", "electron_barrier_eV": 1.17, "hole_barrier_eV": 0.64, "interface_energy_J_per_m2": 1.36, "rough_electron_barriers_at_the_semiconductors_upper_and_lower_faces_from_the_field_in_its_middle_eV": [1.04, 1.3], "k_mesh": [6, 2, 1], "largest_force_eV_per_angstrom": 0.129, "relaxation_settled": false, "thickest_mixed_layer_angstrom": 0.0, "contact_atoms": 101, "contact_atoms_over_3.6_angstrom_from_the_semiconductors": 73, "structure_from_the_learned_potential": {"lattice_angstrom": [[0.0, 5.561, 0.0], [-15.722, 0.0, 0.0], [-6.637, -2.495, 39.977]], "species": ["Nb", "Nb", "Nb", "Nb", "Nb", "Nb", "Nb", "Nb", "Nb", "Nb", "N", "N", "N", "N", "N", "N", "N", "N", "N", "N", "Nb", "Nb", "Nb", "Nb", "Nb", "Nb", "As", "Ga", "As", "Ga", "Ga", "As", "As", "Ga", "P", "Ga", "P", "P", "Ga", "Ga", "Ga", "P", "Ga", "Ga", "Ga", "Ga", "As", "As", "As", "As", "Ga", "P", "Ga", "P", "Ga", "P", "Ga", "P", "As", "Ga", "As", "Ga", "As", "Ga", "As", "Ga", "Ga", "P", "Ga", "P", "Ga", "P", "Ga", "P", "As", "Ga", "As", "Ga", "As", "Ga", "As", "Ga", "Ga", "P", "Ga", "P", "Ga", "P", "Ga", "P", "As", "Ga", "As", "Ga", "As", "Ga", "As", "Ga", "Ga", "P", "Ga", "P", "Ga", "P", "Ga", "P", "As", "As", "As", "As", "Ga", "Ga", "Ga", "Ga", "Ga", "Ga", "Ga", "Ga", "P", "P", "P", "P", "Ga", "Ga", "As", "As", "As", "Ga", "As", "Ga", "Nb", "Nb", "Nb", "Nb", "Nb", "N", "N", "N", "N", "N", "N", "N", "N", "N", "N", "Nb", "Nb", "Nb", "Nb", "Nb", "Nb", "Nb", "Nb", "Nb", "Nb", "N", "N", "N", "N", "N", "N", "N", "N", "N", "N", "Nb", "Nb", "Nb", "Nb", "Nb", "Nb", "Nb", "Nb", "Nb", "Nb", "N", "N", "N", "N", "N", "N", "N", "N", "N", "N", "Nb", "Nb", "Nb", "Nb", "Nb", "Nb", "Nb", "Nb", "Nb", "Nb", "N", "N", "N", "N", "N", "N", "N", "N", "N", "N"], "cartesian_positions_angstrom": [[-6.631, 4.521, -16.214], [-14.527, 1.529, -16.153], [-8.242, 1.484, -16.216], [-12.994, 4.492, -16.248], [-9.858, 4.576, -16.254], [-5.177, 1.744, -16.112], [-1.866, 1.747, -16.082], [-11.252, 1.731, -16.118], [-0.324, 4.54, -16.1], [-3.565, 4.375, -15.981], [-9.792, 2.665, -15.126], [-11.354, 5.419, -15.121], [-3.542, 2.638, -14.972], [-6.749, 2.597, -15.014], [-8.348, 5.312, -14.953], [-12.882, 2.572, -15.04], [-14.419, 5.38, -14.748], [-1.971, 5.387, -14.91], [-5.138, 5.392, -14.915], [-0.331, 2.624, -14.933], [-12.769, 0.716, -13.965], [-8.276, 3.48, -14.009], [-3.551, 0.852, -13.934], [-14.434, 3.427, -13.954], [-6.745, 0.668, -13.937], [-0.418, 0.733, -13.837], [-11.977, 4.259, -12.073], [-5.629, 2.474, -11.983], [-3.812, 4.27, -11.996], [-9.794, 2.776, -11.924], [-2.022, 2.444, -11.922], [-0.236, 4.267, -11.901], [-7.275, 4.535, -11.902], [-13.843, 2.419, -11.664], [-9.848, 1.42, -9.925], [-11.832, 5.552, -9.953], [-1.985, 1.383, -9.777], [-5.8, 1.458, -9.8], [-3.904, 5.53, -9.877], [-7.777, 5.738, -9.809], [-0.07, 5.571, -9.801], [-13.796, 1.324, -9.67], [-9.823, 2.728, -7.905], [-1.985, 2.707, -7.829], [-5.856, 2.76, -7.848], [-13.753, 2.757, -7.784], [-11.774, 4.175, -7.918], [-7.856, 4.182, -7.916], [-3.911, 4.182, -7.85], [-0.017, 4.14, -7.841], [-11.771, 0.034, -5.918], [-13.746, 1.37, -5.87], [-7.862, 0.033, -5.916], [-9.818, 1.395, -5.919], [-3.936, 0.05, -5.896], [-5.906, 1.393, -5.893], [-0.006, 0.041, -5.897], [-1.966, 1.378, -5.867], [-11.791, 4.171, -3.931], [-13.756, 2.732, -3.931], [-7.861, 4.171, -3.931], [-9.826, 2.732, -3.931], [-3.93, 4.171, -3.931], [-5.896, 2.732, -3.931], [0.0, 4.171, -3.931], [-1.965, 2.732, -3.931], [-11.791, 0.049, -1.965], [-13.756, 1.39, -1.965], [-7.861, 0.049, -1.965], [-9.826, 1.39, -1.965], [-3.93, 0.049, -1.965], [-5.896, 1.39, -1.965], [0.0, 0.049, -1.965], [-1.965, 1.39, -1.965], [-11.791, 4.171, 0.0], [-13.756, 2.732, 0.0], [-7.861, 4.171, 0.0], [-9.826, 2.732, 0.0], [-3.93, 4.171, 0.0], [-5.896, 2.732, 0.0], [0.0, 4.171, 0.0], [-1.965, 2.732, 0.0], [-11.791, 0.049, 1.965], [-13.756, 1.39, 1.965], [-7.861, 0.049, 1.965], [-9.826, 1.39, 1.965], [-3.93, 0.049, 1.965], [-5.896, 1.39, 1.965], [0.0, 0.049, 1.965], [-1.965, 1.39, 1.965], [-11.791, 4.171, 3.931], [-13.756, 2.732, 3.931], [-7.861, 4.171, 3.931], [-9.826, 2.732, 3.931], [-3.93, 4.171, 3.931], [-5.896, 2.732, 3.931], [0.0, 4.171, 3.931], [-1.965, 2.732, 3.931], [-11.796, 0.053, 5.883], [-13.772, 1.385, 5.892], [-7.854, 0.037, 5.904], [-9.824, 1.377, 5.872], [-3.935, 0.027, 5.917], [-5.892, 1.38, 5.884], [-0.014, 0.034, 5.909], [-1.97, 1.384, 5.904], [-11.784, 4.154, 7.827], [-7.855, 4.166, 7.871], [-3.944, 4.159, 7.904], [-0.018, 4.177, 7.911], [-9.8, 2.742, 7.806], [-13.766, 2.752, 7.832], [-5.909, 2.71, 7.852], [-1.988, 2.711, 7.876], [-11.724, 5.655, 9.715], [-15.673, 5.644, 9.882], [-7.894, 5.557, 9.868], [-4.063, 5.561, 9.913], [-9.795, 1.433, 9.765], [-13.692, 1.414, 9.797], [-5.974, 1.394, 9.813], [-2.013, 1.335, 9.868], [-2.009, 3.09, 11.426], [-13.596, 2.661, 11.79], [-11.623, 4.454, 11.844], [-15.663, 4.247, 11.923], [-4.15, 4.125, 11.964], [-9.866, 2.47, 11.906], [-8.041, 4.289, 12.003], [-6.142, 2.289, 12.06], [-10.115, 5.708, 13.828], [-11.748, 2.925, 13.946], [-6.997, 5.673, 14.008], [-3.862, 5.656, 14.145], [-14.922, 2.989, 14.152], [-11.747, 1.069, 14.874], [-8.515, 1.129, 14.904], [-10.161, 3.834, 14.946], [-2.362, 1.078, 15.053], [-14.913, 1.174, 15.073], [-6.979, 3.918, 15.035], [-13.347, 3.893, 15.056], [-5.387, 1.094, 15.082], [-3.813, 3.956, 15.105], [-0.712, 3.869, 15.148], [-6.986, 2.199, 16.046], [-11.737, 4.914, 16.086], [-3.858, 2.259, 16.196], [-14.894, 5.025, 16.178], [-10.053, 1.936, 16.102], [-0.899, 1.967, 16.159], [-8.705, 4.785, 16.12], [-2.129, 4.751, 16.288], [-13.217, 1.952, 16.262], [-5.439, 4.785, 16.384], [-10.187, 5.733, 17.53], [-8.559, 2.928, 17.497], [-13.292, 5.656, 17.543], [-11.607, 3.005, 17.379], [-0.705, 5.887, 17.547], [-14.818, 2.925, 17.551], [-3.826, 5.84, 17.543], [-2.303, 2.927, 17.6], [-7.11, 5.765, 17.432], [-5.508, 2.813, 17.538], [-13.152, 3.748, 18.78], [-11.797, 1.23, 18.717], [-0.681, 4.017, 18.7], [-14.846, 1.069, 18.879], [-3.951, 3.95, 18.658], [-2.299, 1.061, 18.911], [-6.904, 3.993, 18.734], [-5.516, 0.947, 18.829], [-10.22, 3.799, 18.848], [-8.481, 1.026, 18.851], [-11.718, 4.946, 19.979], [-10.138, 1.872, 19.988], [-14.798, 4.641, 20.011], [-13.293, 2.068, 20.107], [-2.359, 4.682, 20.026], [-0.686, 2.182, 19.936], [-5.393, 4.66, 20.156], [-3.96, 2.097, 19.921], [-8.558, 4.689, 19.912], [-7.02, 2.131, 20.036], [-14.906, 2.823, 21.392], [-13.371, 5.763, 21.152], [-2.325, 2.787, 21.246], [-0.695, 5.79, 21.095], [-5.395, 2.799, 21.4], [-3.858, 5.812, 21.207], [-8.737, 2.99, 21.24], [-7.052, 5.728, 21.127], [-11.596, 3.021, 21.156], [-10.054, 5.588, 21.236], [-13.232, 3.857, 22.424], [-11.67, 1.083, 22.469], [-0.785, 3.937, 22.364], [-14.855, 0.925, 22.549], [-3.812, 3.89, 22.462], [-2.288, 1.004, 22.516], [-7.068, 3.837, 22.473], [-5.522, 0.869, 22.549], [-10.17, 3.884, 22.634], [-8.563, 1.134, 22.563]]}, "structure_relaxed_in_r2scan": {"lattice_angstrom": [[0.0, 5.561, 0.0], [-15.722, 0.0, 0.0], [-6.68, -2.48, 39.957]], "species": ["Nb", "Nb", "Nb", "Nb", "Nb", "Nb", "Nb", "Nb", "Nb", "Nb", "N", "N", "N", "N", "N", "N", "N", "N", "N", "N", "Nb", "Nb", "Nb", "Nb", "Nb", "Nb", "As", "Ga", "As", "Ga", "Ga", "As", "As", "Ga", "P", "Ga", "P", "P", "Ga", "Ga", "Ga", "P", "Ga", "Ga", "Ga", "Ga", "As", "As", "As", "As", "Ga", "P", "Ga", "P", "Ga", "P", "Ga", "P", "As", "Ga", "As", "Ga", "As", "Ga", "As", "Ga", "Ga", "P", "Ga", "P", "Ga", "P", "Ga", "P", "As", "Ga", "As", "Ga", "As", "Ga", "As", "Ga", "Ga", "P", "Ga", "P", "Ga", "P", "Ga", "P", "As", "Ga", "As", "Ga", "As", "Ga", "As", "Ga", "Ga", "P", "Ga", "P", "Ga", "P", "Ga", "P", "As", "As", "As", "As", "Ga", "Ga", "Ga", "Ga", "Ga", "Ga", "Ga", "Ga", "P", "P", "P", "P", "Ga", "Ga", "As", "As", "As", "Ga", "As", "Ga", "Nb", "Nb", "Nb", "Nb", "Nb", "N", "N", "N", "N", "N", "N", "N", "N", "N", "N", "Nb", "Nb", "Nb", "Nb", "Nb", "Nb", "Nb", "Nb", "Nb", "Nb", "N", "N", "N", "N", "N", "N", "N", "N", "N", "N", "Nb", "Nb", "Nb", "Nb", "Nb", "Nb", "Nb", "Nb", "Nb", "Nb", "N", "N", "N", "N", "N", "N", "N", "N", "N", "N", "Nb", "Nb", "Nb", "Nb", "Nb", "Nb", "Nb", "Nb", "Nb", "Nb", "N", "N", "N", "N", "N", "N", "N", "N", "N", "N"], "cartesian_positions_angstrom": [[-6.404, 4.436, -16.125], [-14.365, 1.647, -16.13], [-8.109, 1.501, -16.178], [-12.808, 4.445, -16.165], [-9.829, 4.572, -16.139], [-4.89, 1.656, -16.246], [-1.633, 1.678, -16.016], [-11.087, 1.71, -16.104], [-0.383, 4.547, -15.967], [-3.417, 4.215, -16.0], [-9.622, 2.643, -15.132], [-11.154, 5.38, -14.977], [-3.378, 2.574, -14.931], [-6.514, 2.54, -15.07], [-8.144, 5.236, -15.062], [-12.716, 2.55, -14.955], [-14.388, 5.467, -14.871], [-1.917, 5.341, -14.81], [-4.95, 5.388, -14.896], [-0.12, 2.671, -14.824], [-12.631, 0.651, -13.969], [-8.097, 3.42, -14.012], [-3.402, 0.8, -13.909], [-14.203, 3.579, -13.9], [-6.63, 0.65, -13.942], [-0.318, 0.822, -13.795], [-11.981, 4.266, -12.074], [-5.696, 2.515, -11.996], [-3.809, 4.229, -11.98], [-9.758, 2.772, -11.958], [-1.944, 2.508, -11.92], [-0.163, 4.282, -11.884], [-7.366, 4.633, -11.906], [-13.94, 2.312, -11.682], [-9.867, 1.425, -9.927], [-11.846, 5.536, -9.939], [-1.974, 1.378, -9.785], [-5.814, 1.475, -9.803], [-3.908, 5.535, -9.891], [-7.8, 5.77, -9.774], [-0.06, 5.55, -9.78], [-13.798, 1.306, -9.65], [-9.835, 2.726, -7.905], [-1.995, 2.694, -7.836], [-5.857, 2.768, -7.846], [-13.758, 2.759, -7.783], [-11.783, 4.178, -7.896], [-7.862, 4.181, -7.908], [-3.91, 4.194, -7.851], [-0.029, 4.131, -7.819], [-11.773, 0.049, -5.909], [-13.75, 1.375, -5.869], [-7.862, 0.041, -5.914], [-9.816, 1.403, -5.916], [-3.937, 0.057, -5.892], [-5.905, 1.401, -5.894], [-0.012, 0.049, -5.89], [-1.973, 1.384, -5.866], [-11.791, 4.171, -3.931], [-13.756, 2.732, -3.931], [-7.861, 4.171, -3.931], [-9.826, 2.732, -3.931], [-3.93, 4.171, -3.931], [-5.896, 2.732, -3.931], [0.0, 4.171, -3.931], [-1.965, 2.732, -3.931], [-11.791, 0.049, -1.965], [-13.756, 1.39, -1.965], [-7.861, 0.049, -1.965], [-9.826, 1.39, -1.965], [-3.93, 0.049, -1.965], [-5.896, 1.39, -1.965], [0.0, 0.049, -1.965], [-1.965, 1.39, -1.965], [-11.791, 4.171, 0.0], [-13.756, 2.732, 0.0], [-7.861, 4.171, 0.0], [-9.826, 2.732, 0.0], [-3.93, 4.171, 0.0], [-5.896, 2.732, 0.0], [0.0, 4.171, 0.0], [-1.965, 2.732, 0.0], [-11.791, 0.049, 1.965], [-13.756, 1.39, 1.965], [-7.861, 0.049, 1.965], [-9.826, 1.39, 1.965], [-3.93, 0.049, 1.965], [-5.896, 1.39, 1.965], [0.0, 0.049, 1.965], [-1.965, 1.39, 1.965], [-11.791, 4.171, 3.931], [-13.756, 2.732, 3.931], [-7.861, 4.171, 3.931], [-9.826, 2.732, 3.931], [-3.93, 4.171, 3.931], [-5.896, 2.732, 3.931], [0.0, 4.171, 3.931], [-1.965, 2.732, 3.931], [-11.791, 0.056, 5.884], [-13.765, 1.386, 5.889], [-7.848, 0.044, 5.896], [-9.82, 1.38, 5.869], [-3.932, 0.031, 5.913], [-5.888, 1.383, 5.881], [-0.008, 0.04, 5.906], [-1.967, 1.385, 5.902], [-11.78, 4.153, 7.831], [-7.845, 4.166, 7.856], [-3.943, 4.161, 7.902], [-0.012, 4.182, 7.906], [-9.794, 2.743, 7.798], [-13.764, 2.751, 7.827], [-5.904, 2.7, 7.854], [-1.981, 2.716, 7.871], [-11.723, 5.668, 9.712], [-15.648, 5.635, 9.884], [-7.888, 5.558, 9.857], [-4.047, 5.584, 9.9], [-9.788, 1.434, 9.744], [-13.687, 1.428, 9.798], [-5.968, 1.4, 9.819], [-1.988, 1.343, 9.866], [-1.992, 3.119, 11.402], [-13.551, 2.678, 11.79], [-11.604, 4.512, 11.871], [-15.647, 4.249, 11.948], [-4.149, 4.12, 11.924], [-9.824, 2.437, 11.903], [-8.047, 4.302, 11.969], [-6.164, 2.322, 12.073], [-10.037, 5.698, 13.808], [-11.689, 2.962, 13.902], [-6.874, 5.625, 13.981], [-3.752, 5.561, 14.151], [-14.896, 2.892, 14.185], [-11.626, 1.094, 14.943], [-8.389, 1.043, 14.869], [-10.064, 3.837, 14.944], [-2.299, 1.016, 15.117], [-14.849, 1.08, 15.069], [-6.904, 3.856, 14.964], [-13.312, 3.795, 15.03], [-5.332, 1.044, 15.054], [-3.748, 3.837, 15.09], [-0.707, 3.771, 15.124], [-6.889, 2.212, 16.014], [-11.721, 4.792, 16.023], [-3.857, 2.196, 16.161], [-14.867, 4.982, 16.142], [-9.888, 1.919, 16.035], [-0.856, 1.855, 16.223], [-8.599, 4.743, 16.131], [-2.03, 4.67, 16.259], [-13.164, 1.922, 16.283], [-5.376, 4.738, 16.304], [-10.136, 5.72, 17.433], [-8.43, 2.863, 17.486], [-13.241, 5.574, 17.49], [-11.451, 2.954, 17.312], [-0.613, 5.748, 17.609], [-14.786, 2.879, 17.545], [-3.793, 5.687, 17.589], [-2.295, 2.898, 17.59], [-7.056, 5.656, 17.372], [-5.453, 2.798, 17.514], [-13.066, 3.606, 18.679], [-11.788, 1.193, 18.7], [-0.622, 3.954, 18.858], [-14.675, 1.043, 18.887], [-3.983, 3.899, 18.757], [-2.238, 1.071, 18.96], [-6.779, 3.938, 18.806], [-5.589, 0.857, 18.806], [-10.13, 3.773, 18.812], [-8.425, 0.994, 18.775], [-11.675, 4.876, 19.831], [-10.068, 1.847, 19.968], [-14.672, 4.62, 19.948], [-13.145, 2.082, 20.171], [-2.324, 4.661, 20.034], [-0.595, 2.093, 19.995], [-5.28, 4.692, 20.247], [-3.968, 1.976, 19.85], [-8.47, 4.746, 19.976], [-6.998, 2.089, 20.038], [-14.807, 2.864, 21.33], [-13.23, 5.71, 21.084], [-2.338, 2.743, 21.186], [-0.585, 5.7, 21.065], [-5.283, 2.733, 21.34], [-3.722, 5.856, 21.27], [-8.689, 3.003, 21.212], [-6.878, 5.746, 21.169], [-11.459, 3.1, 21.21], [-10.124, 5.51, 21.246], [-13.171, 3.822, 22.433], [-11.58, 1.085, 22.456], [-0.699, 3.829, 22.394], [-14.722, 1.001, 22.47], [-3.747, 3.835, 22.477], [-2.131, 1.017, 22.53], [-6.92, 3.736, 22.518], [-5.428, 0.969, 22.632], [-9.96, 3.788, 22.699], [-8.479, 1.072, 22.58]]}}, {"contact_face": "(100)", "contact_strains_percent": [2.9, -3.0], "area_angstrom2": 87.4, "formula": "As28Ga52N54Nb53P25", "electron_barrier_eV": 0.92, "hole_barrier_eV": 0.89, "interface_energy_J_per_m2": 1.4, "rough_electron_barriers_at_the_semiconductors_upper_and_lower_faces_from_the_field_in_its_middle_eV": [1.08, 0.76], "k_mesh": [4, 2, 1], "largest_force_eV_per_angstrom": 0.115, "relaxation_settled": true, "thickest_mixed_layer_angstrom": 0.0, "contact_atoms": 107, "contact_atoms_over_3.6_angstrom_from_the_semiconductors": 74, "structure_from_the_learned_potential": {"lattice_angstrom": [[3.93, 5.561, 0.0], [-11.791, 5.561, 0.0], [2.156, -0.82, 40.103]], "species": ["N", "N", "N", "N", "N", "N", "N", "Nb", "N", "N", "Nb", "Nb", "Nb", "Nb", "Nb", "Nb", "Nb", "Nb", "Nb", "Nb", "Nb", "Nb", "N", "N", "Nb", "N", "Nb", "N", "Nb", "N", "Nb", "N", "N", "N", "N", "Nb", "Ga", "Ga", "As", "As", "As", "As", "Ga", "Ga", "P", "P", "P", "P", "Ga", "Ga", "Ga", "Ga", "Ga", "Ga", "Ga", "Ga", "As", "As", "As", "As", "Ga", "P", "Ga", "P", "Ga", "P", "Ga", "P", "As", "Ga", "As", "Ga", "As", "Ga", "As", "Ga", "Ga", "P", "Ga", "P", "Ga", "P", "Ga", "P", "As", "Ga", "As", "Ga", "As", "Ga", "As", "Ga", "Ga", "P", "Ga", "P", "Ga", "P", "Ga", "P", "As", "Ga", "As", "Ga", "As", "Ga", "As", "Ga", "Ga", "P", "Ga", "P", "Ga", "P", "Ga", "P", "As", "As", "As", "As", "Ga", "Ga", "Ga", "Ga", "P", "Ga", "Ga", "Ga", "Ga", "P", "P", "P", "Ga", "Ga", "As", "As", "As", "As", "Ga", "Ga", "P", "Nb", "Nb", "Nb", "N", "N", "N", "N", "N", "N", "N", "N", "Nb", "Nb", "Nb", "N", "Nb", "Nb", "Nb", "N", "Nb", "Nb", "Nb", "Nb", "Nb", "Nb", "N", "Nb", "N", "N", "Nb", "N", "N", "N", "N", "N", "Nb", "Nb", "Nb", "Nb", "Nb", "Nb", "Nb", "Nb", "Nb", "N", "N", "N", "N", "N", "N", "N", "N", "N", "Nb", "Nb", "Nb", "Nb", "Nb", "Nb", "Nb", "Nb", "Nb", "N", "N", "N", "N", "N", "N", "N", "N", "N"], "cartesian_positions_angstrom": [[1.927, 4.365, -16.735], [-1.593, 1.903, -16.738], [-10.17, 6.568, -16.712], [-0.959, 4.722, -16.693], [-4.647, 2.522, -16.627], [-4.23, 5.594, -16.676], [-7.282, 6.253, -16.615], [-8.663, 8.083, -16.709], [-3.601, 8.431, -16.66], [-6.849, 9.274, -16.681], [0.348, 2.904, -16.734], [-2.875, 3.801, -16.726], [3.632, 5.639, -16.681], [-6.016, 4.378, -16.667], [0.599, 6.19, -16.65], [-8.859, 4.74, -16.642], [-2.305, 6.581, -16.639], [-5.506, 7.475, -16.476], [-4.534, 2.286, -14.598], [-7.108, 5.931, -14.52], [-10.293, 6.901, -14.581], [-1.538, 1.725, -14.571], [0.272, 3.074, -14.593], [-2.758, 3.586, -14.585], [-0.987, 4.924, -14.549], [-8.528, 8.006, -14.542], [-3.876, 8.698, -14.506], [-5.854, 4.177, -14.534], [-3.983, 5.342, -14.506], [3.658, 5.496, -14.523], [-6.841, 9.219, -14.45], [-9.032, 4.953, -14.496], [0.744, 6.066, -14.442], [-5.426, 7.23, -14.295], [-2.364, 6.687, -14.382], [2.009, 4.187, -13.841], [-1.826, 2.532, -11.932], [-10.102, 7.843, -11.868], [-3.753, 4.26, -11.901], [-0.007, 4.347, -11.921], [-7.716, 4.298, -11.879], [-8.105, 9.571, -11.784], [-5.881, 8.492, -11.77], [-5.748, 3.073, -11.313], [-5.869, 6.998, -9.913], [-1.921, 1.432, -9.811], [-9.91, 6.863, -9.764], [-1.911, 6.933, -9.762], [-3.907, 5.622, -9.863], [-7.856, 5.669, -9.816], [0.089, 5.633, -9.873], [-7.937, 11.096, -9.804], [-5.881, 8.302, -7.884], [-9.865, 8.269, -7.828], [-1.946, 2.752, -7.851], [-1.939, 8.302, -7.805], [-7.838, 4.18, -7.879], [0.01, 4.19, -7.894], [-3.918, 4.192, -7.877], [-7.883, 9.667, -7.854], [-7.857, 5.608, -5.893], [-5.889, 6.956, -5.916], [-3.928, 5.609, -5.892], [-1.957, 6.944, -5.877], [-0.014, 0.025, -5.9], [-9.84, 6.923, -5.885], [0.013, 5.601, -5.901], [-1.962, 1.394, -5.899], [-7.861, 4.171, -3.931], [-5.896, 8.293, -3.931], [-3.93, 4.171, -3.931], [-1.965, 8.293, -3.931], [-7.861, 9.732, -3.931], [-9.826, 8.293, -3.931], [0.0, 4.171, -3.931], [-1.965, 2.732, -3.931], [-7.861, 5.61, -1.965], [-5.896, 6.951, -1.965], [-3.93, 5.61, -1.965], [-1.965, 6.951, -1.965], [0.0, 0.049, -1.965], [-9.826, 6.951, -1.965], [0.0, 5.61, -1.965], [-1.965, 1.39, -1.965], [-7.861, 4.171, 0.0], [-5.896, 8.293, 0.0], [-3.93, 4.171, 0.0], [-1.965, 8.293, 0.0], [-7.861, 9.732, 0.0], [-9.826, 8.293, 0.0], [0.0, 4.171, 0.0], [-1.965, 2.732, 0.0], [-7.861, 5.61, 1.965], [-5.896, 6.951, 1.965], [-3.93, 5.61, 1.965], [-1.965, 6.951, 1.965], [0.0, 0.049, 1.965], [-9.826, 6.951, 1.965], [0.0, 5.61, 1.965], [-1.965, 1.39, 1.965], [-7.861, 4.171, 3.931], [-5.896, 8.293, 3.931], [-3.93, 4.171, 3.931], [-1.965, 8.293, 3.931], [-7.861, 9.732, 3.931], [-9.826, 8.293, 3.931], [0.0, 4.171, 3.931], [-1.965, 2.732, 3.931], [-7.868, 5.596, 5.907], [-5.901, 6.941, 5.903], [-3.946, 5.593, 5.909], [-1.975, 6.934, 5.885], [0.012, 0.039, 5.904], [-9.821, 6.955, 5.902], [-0.004, 5.592, 5.901], [-1.971, 1.369, 5.852], [-0.015, 4.153, 7.868], [-7.869, 4.165, 7.893], [-7.839, 9.751, 7.893], [-3.946, 4.163, 7.897], [-1.974, 2.721, 7.779], [-9.807, 8.319, 7.86], [-5.904, 8.3, 7.856], [-1.981, 8.285, 7.825], [-1.968, 1.307, 9.651], [-7.906, 5.623, 9.861], [-7.791, 11.234, 9.841], [0.01, 5.518, 9.89], [-3.988, 5.606, 9.885], [-1.986, 6.877, 9.779], [-5.941, 6.956, 9.841], [-9.79, 7.041, 9.852], [-1.964, 8.533, 11.393], [-1.933, 2.728, 11.471], [-7.928, 4.167, 11.882], [-0.036, 4.179, 11.914], [-7.815, 9.951, 11.9], [-3.864, 4.141, 11.884], [-6.056, 8.027, 11.938], [-9.792, 8.205, 11.975], [1.742, 6.702, 13.209], [-5.844, 10.097, 13.854], [-0.051, 5.416, 14.411], [3.16, 5.042, 14.484], [-5.104, 5.441, 14.471], [-1.693, 7.966, 14.545], [-10.964, 6.273, 14.571], [-8.167, 5.912, 14.602], [-2.07, 4.878, 14.668], [-4.616, 8.482, 14.667], [1.193, 3.936, 14.681], [-7.526, 8.913, 14.683], [-3.945, 3.698, 14.64], [-6.277, 7.161, 14.683], [-9.475, 7.586, 14.668], [-2.817, 1.722, 14.681], [-6.866, 4.188, 14.714], [-3.309, 6.656, 14.78], [-5.072, 5.35, 16.687], [2.751, 5.367, 16.598], [-1.674, 7.937, 16.758], [-1.886, 4.6, 16.795], [-11.094, 6.414, 16.79], [0.953, 4.11, 16.814], [-8.246, 5.991, 16.814], [-4.532, 8.294, 16.813], [-0.646, 2.739, 16.767], [-2.437, 1.666, 16.822], [-3.763, 3.499, 16.752], [-9.468, 7.868, 16.816], [-7.661, 9.131, 16.854], [-6.886, 4.205, 16.878], [-0.298, 6.009, 16.676], [-3.222, 6.444, 16.88], [-6.415, 7.204, 16.881], [-5.851, 10.144, 16.835], [2.797, 5.308, 18.824], [-9.327, 7.64, 19.02], [-6.012, 10.401, 18.996], [-0.159, 5.793, 18.913], [-0.777, 2.968, 18.961], [-3.349, 6.691, 19.072], [-3.606, 3.374, 18.896], [-6.466, 7.206, 19.091], [-6.728, 3.914, 19.072], [-8.019, 5.765, 19.047], [-4.744, 8.51, 19.003], [-5.033, 5.29, 19.026], [-11.272, 6.676, 19.011], [-7.7, 9.058, 19.041], [-2.391, 1.544, 19.118], [1.147, 3.947, 19.069], [-1.423, 7.669, 19.004], [-2.075, 4.84, 19.045], [0.966, 4.183, 21.245], [-11.04, 6.443, 21.183], [-7.614, 8.837, 21.199], [-1.881, 4.589, 21.236], [-2.378, 1.458, 21.339], [-5.008, 5.141, 21.308], [-1.643, 7.878, 21.204], [-8.194, 6.034, 21.232], [-4.481, 8.29, 21.139], [-5.872, 10.116, 21.195], [-6.243, 7.03, 21.232], [-6.897, 4.192, 21.24], [2.878, 5.226, 21.133], [-9.523, 7.916, 21.172], [-0.334, 6.047, 21.176], [-0.624, 2.7, 21.168], [-3.263, 6.419, 21.303], [-3.658, 3.358, 21.155]]}, "structure_relaxed_in_r2scan": {"lattice_angstrom": [[3.93, 5.561, 0.0], [-11.791, 5.561, 0.0], [2.136, -0.76, 40.107]], "species": ["N", "N", "N", "N", "N", "N", "N", "Nb", "N", "N", "Nb", "Nb", "Nb", "Nb", "Nb", "Nb", "Nb", "Nb", "Nb", "Nb", "Nb", "Nb", "N", "N", "Nb", "N", "Nb", "N", "Nb", "N", "Nb", "N", "N", "N", "N", "Nb", "Ga", "Ga", "As", "As", "As", "As", "Ga", "Ga", "P", "P", "P", "P", "Ga", "Ga", "Ga", "Ga", "Ga", "Ga", "Ga", "Ga", "As", "As", "As", "As", "Ga", "P", "Ga", "P", "Ga", "P", "Ga", "P", "As", "Ga", "As", "Ga", "As", "Ga", "As", "Ga", "Ga", "P", "Ga", "P", "Ga", "P", "Ga", "P", "As", "Ga", "As", "Ga", "As", "Ga", "As", "Ga", "Ga", "P", "Ga", "P", "Ga", "P", "Ga", "P", "As", "Ga", "As", "Ga", "As", "Ga", "As", "Ga", "Ga", "P", "Ga", "P", "Ga", "P", "Ga", "P", "As", "As", "As", "As", "Ga", "Ga", "Ga", "Ga", "P", "Ga", "Ga", "Ga", "Ga", "P", "P", "P", "Ga", "Ga", "As", "As", "As", "As", "Ga", "Ga", "P", "Nb", "Nb", "Nb", "N", "N", "N", "N", "N", "N", "N", "N", "Nb", "Nb", "Nb", "N", "Nb", "Nb", "Nb", "N", "Nb", "Nb", "Nb", "Nb", "Nb", "Nb", "N", "Nb", "N", "N", "Nb", "N", "N", "N", "N", "N", "Nb", "Nb", "Nb", "Nb", "Nb", "Nb", "Nb", "Nb", "Nb", "N", "N", "N", "N", "N", "N", "N", "N", "N", "Nb", "Nb", "Nb", "Nb", "Nb", "Nb", "Nb", "Nb", "Nb", "N", "N", "N", "N", "N", "N", "N", "N", "N"], "cartesian_positions_angstrom": [[1.923, 4.319, -16.63], [-1.564, 1.784, -16.765], [-10.186, 6.572, -16.747], [-1.001, 4.736, -16.765], [-4.628, 2.412, -16.686], [-4.319, 5.547, -16.684], [-7.279, 6.225, -16.603], [-8.688, 8.05, -16.717], [-3.659, 8.391, -16.723], [-6.808, 9.157, -16.688], [0.296, 2.895, -16.644], [-2.878, 3.844, -16.725], [3.711, 5.572, -16.601], [-6.08, 4.312, -16.786], [0.656, 6.068, -16.62], [-8.843, 4.713, -16.588], [-2.407, 6.546, -16.631], [-5.515, 7.387, -16.386], [-4.626, 2.28, -14.654], [-7.144, 5.758, -14.472], [-10.326, 6.937, -14.531], [-1.625, 1.701, -14.523], [0.268, 3.089, -14.517], [-2.77, 3.539, -14.61], [-0.927, 4.818, -14.538], [-8.604, 8.089, -14.529], [-3.882, 8.569, -14.514], [-5.879, 4.123, -14.584], [-3.957, 5.283, -14.501], [3.593, 5.49, -14.465], [-6.883, 9.285, -14.476], [-9.085, 4.943, -14.464], [0.728, 6.016, -14.398], [-5.504, 7.147, -14.233], [-2.419, 6.656, -14.359], [1.996, 4.241, -13.784], [-1.827, 2.516, -11.909], [-10.108, 7.802, -11.845], [-3.776, 4.21, -11.911], [0.007, 4.308, -11.872], [-7.717, 4.395, -11.942], [-8.13, 9.538, -11.74], [-5.858, 8.499, -11.855], [-5.807, 3.095, -11.312], [-5.865, 7.024, -9.935], [-1.936, 1.426, -9.784], [-9.907, 6.839, -9.733], [-1.943, 6.931, -9.768], [-3.935, 5.614, -9.898], [-7.85, 5.676, -9.816], [0.075, 5.639, -9.866], [-7.947, 11.086, -9.801], [-5.881, 8.313, -7.896], [-9.871, 8.263, -7.826], [-1.949, 2.754, -7.846], [-1.95, 8.303, -7.813], [-7.836, 4.196, -7.877], [0.005, 4.2, -7.882], [-3.925, 4.198, -7.891], [-7.892, 9.672, -7.842], [-7.858, 5.618, -5.892], [-5.886, 6.964, -5.923], [-3.933, 5.607, -5.901], [-1.96, 6.948, -5.881], [-0.015, 0.033, -5.896], [-9.838, 6.931, -5.879], [0.012, 5.606, -5.898], [-1.965, 1.401, -5.894], [-7.861, 4.171, -3.931], [-5.896, 8.293, -3.931], [-3.93, 4.171, -3.931], [-1.965, 8.293, -3.931], [-7.861, 9.732, -3.931], [-9.826, 8.293, -3.931], [0.0, 4.171, -3.931], [-1.965, 2.732, -3.931], [-7.861, 5.61, -1.965], [-5.896, 6.951, -1.965], [-3.93, 5.61, -1.965], [-1.965, 6.951, -1.965], [0.0, 0.049, -1.965], [-9.826, 6.951, -1.965], [0.0, 5.61, -1.965], [-1.965, 1.39, -1.965], [-7.861, 4.171, 0.0], [-5.896, 8.293, 0.0], [-3.93, 4.171, 0.0], [-1.965, 8.293, 0.0], [-7.861, 9.732, 0.0], [-9.826, 8.293, 0.0], [0.0, 4.171, 0.0], [-1.965, 2.732, 0.0], [-7.861, 5.61, 1.965], [-5.896, 6.951, 1.965], [-3.93, 5.61, 1.965], [-1.965, 6.951, 1.965], [0.0, 0.049, 1.965], [-9.826, 6.951, 1.965], [0.0, 5.61, 1.965], [-1.965, 1.39, 1.965], [-7.861, 4.171, 3.931], [-5.896, 8.293, 3.931], [-3.93, 4.171, 3.931], [-1.965, 8.293, 3.931], [-7.861, 9.732, 3.931], [-9.826, 8.293, 3.931], [0.0, 4.171, 3.931], [-1.965, 2.732, 3.931], [-7.869, 5.606, 5.906], [-5.902, 6.95, 5.894], [-3.947, 5.6, 5.909], [-1.972, 6.937, 5.883], [0.021, 0.053, 5.904], [-9.813, 6.973, 5.9], [0.001, 5.598, 5.907], [-1.964, 1.378, 5.856], [-0.005, 4.165, 7.872], [-7.872, 4.176, 7.887], [-7.835, 9.77, 7.888], [-3.942, 4.166, 7.887], [-1.967, 2.726, 7.786], [-9.799, 8.326, 7.865], [-5.907, 8.302, 7.85], [-1.983, 8.29, 7.826], [-1.95, 1.327, 9.663], [-7.905, 5.628, 9.861], [-7.772, 11.25, 9.845], [0.028, 5.535, 9.898], [-3.991, 5.605, 9.876], [-1.984, 6.864, 9.758], [-5.938, 6.954, 9.814], [-9.781, 7.062, 9.856], [-1.973, 8.482, 11.419], [-1.934, 2.763, 11.479], [-7.937, 4.177, 11.881], [-0.024, 4.203, 11.92], [-7.8, 9.978, 11.906], [-3.894, 4.124, 11.844], [-6.051, 8.016, 11.929], [-9.769, 8.238, 11.997], [1.755, 6.761, 13.229], [-5.886, 10.209, 13.811], [-0.068, 5.47, 14.368], [3.149, 5.142, 14.568], [-5.085, 5.509, 14.374], [-1.726, 8.031, 14.415], [-10.965, 6.343, 14.533], [-8.196, 5.975, 14.578], [-2.106, 4.964, 14.669], [-4.716, 8.638, 14.666], [1.213, 4.016, 14.69], [-7.502, 9.025, 14.73], [-4.009, 3.759, 14.613], [-6.261, 7.19, 14.633], [-9.46, 7.652, 14.7], [-2.887, 1.804, 14.665], [-6.922, 4.319, 14.662], [-3.318, 6.782, 14.739], [-5.119, 5.406, 16.638], [2.751, 5.396, 16.691], [-1.7, 7.91, 16.665], [-1.892, 4.631, 16.731], [-11.082, 6.541, 16.67], [0.896, 4.095, 16.79], [-8.254, 6.018, 16.8], [-4.53, 8.366, 16.768], [-0.692, 2.773, 16.765], [-2.503, 1.778, 16.801], [-3.832, 3.606, 16.738], [-9.42, 7.916, 16.916], [-7.634, 9.169, 16.902], [-6.84, 4.204, 16.892], [-0.287, 6.044, 16.708], [-3.284, 6.468, 16.856], [-6.413, 7.234, 16.849], [-5.901, 10.265, 16.858], [2.962, 5.239, 18.892], [-9.357, 7.666, 19.194], [-6.048, 10.383, 19.092], [-0.233, 5.801, 18.929], [-0.754, 2.966, 19.065], [-3.454, 6.67, 19.107], [-3.605, 3.327, 18.859], [-6.257, 7.162, 19.032], [-6.693, 4.001, 19.158], [-8.037, 5.86, 19.007], [-4.669, 8.609, 18.965], [-5.021, 5.26, 18.991], [-11.231, 6.7, 18.878], [-7.647, 8.925, 19.092], [-2.363, 1.495, 19.096], [1.173, 3.988, 18.951], [-1.511, 7.703, 18.916], [-2.104, 4.811, 18.996], [0.956, 4.208, 21.091], [-11.097, 6.475, 21.078], [-7.625, 8.819, 21.276], [-1.985, 4.602, 21.211], [-2.407, 1.43, 21.31], [-5.054, 5.174, 21.292], [-1.669, 7.881, 21.134], [-8.211, 6.053, 21.164], [-4.525, 8.276, 21.089], [-5.908, 10.155, 21.298], [-6.281, 7.024, 21.22], [-6.946, 4.173, 21.322], [2.864, 5.225, 21.162], [-9.547, 7.922, 21.311], [-0.372, 6.019, 21.197], [-0.654, 2.734, 21.229], [-3.284, 6.444, 21.329], [-3.701, 3.344, 21.099]]}}], "notes_on_the_results": {"notes": ["the relaxation of cell 2 stopped before it had settled, so those values aren't a fully relaxed interface's", "at this strain the contact's ideal crystal is unstable, and distorts in the cell as it does in the bulk; the interface energy is rough, since a thin film needn't distort just as that bulk does, and each 0.03 eV an atom between them is worth about 0.3 J/m², or 21% of the interface energy", "the search could add or remove atoms at the chemical potentials given, as if from a reservoir, and the interface energy includes what that gained; had the two crystals been their only source, with pure elements left over or the alloy's proportions shifted, the same cells would give 1.44 J/m², or less if those elements reacted in turn"]}, "run_times": ["structure search with the learned potential PET-MAD, 6 runs (102 to 217 atoms): 515 to 1,396 s each on 16 vCPUs (AMD EPYC, Intel Xeon).", "r²SCAN relaxation in our DFT code, 3 runs (205 to 212 atoms): 1,231 to 1,940 s each on 16 vCPUs (AMD EPYC, Intel Xeon).", "r²SCAN single point in our DFT code (212 atoms): 447 s on 60 vCPUs (AMD EPYC).", "r²SCAN single point in our DFT code, 2 runs (205 to 212 atoms): 197 to 218 s each on 60 vCPUs (Intel Xeon).", "r²SCAN single points of the bulk references in our DFT code (2 atoms): 8 s on 16 vCPUs (Intel Xeon).", "relaxation of the strained bulk contact with the learned potential PET-MAD, 3 runs (2 atoms): 17 s each on 4 vCPUs (AMD EPYC).", "relaxations of a shaken bulk supercell with the learned potential PET-MAD, 3 runs (72 to 80 atoms): 58 to 107 s each on 16 vCPUs (AMD EPYC).", "r²SCAN relaxation of a bulk supercell of the contact in our DFT code, 3 runs (72 to 80 atoms): 99 to 198 s each on 16 vCPUs (AMD EPYC).", "r²SCAN single point of a bulk supercell of the contact in our DFT code, 6 runs (72 to 80 atoms): 28 to 203 s each on 16 vCPUs (AMD EPYC, Intel Xeon)."]}